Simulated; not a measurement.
{"series": "Al through sheets with no defect", "what_changes": "the sheet", "about": "These values are gathered from the members' own records, and the series may have further members that aren't given here. A pair of members is compared in the methods that have both. The methods disagree on it if two put it in opposite orders, each by more than any stated margin, and it's otherwise too close to tell if one is within that margin. Signs are counted likewise. A percentage is null where the mean size is within the margin. Agreement between methods doesn't show that they're right.", "quantities": [{"quantity": "the barrier for one neutral atom to pass through, from where it lands on the upper face (0 where it falls into the opening; a low one can hide a deep trap, as it leaves out the energy to get away), in eV"}, {"quantity": "the atom's binding energy in the deepest minimum that was found at the opening with the sheet's atoms in their places, from the free atom (positive where it binds), in eV", "methods_and_checks": ["Plane-wave PAW DFT in our DFT code, on a neutral, free-standing sheet. r²SCAN+rVV10 (in TaS₂ and NbS₂, rev-vdW-DF2) relaxed the minima and paths, which the learned potential PET-MAD-S 1.6 proposed, and the other functionals are single points at its structures. The barriers are unchecked, as we found no measured one for a metal's passage through a known opening. Against related measurements, mostly on supported sheets or bulk crystals, r²SCAN+rVV10 missed two of our marks. Taking a top under the free atom's energy plus 0.3 eV as passable, it gave 4 of 5 reported outcomes (3 of them inferred with DFT's help), but not the only one that was blocked, Au at bilayer silica. For K on graphene it gave a binding 46% (0.46 eV) stronger, and a height just over 7% lower, than those on graphite, against marks of 25% and 7%. It met our marks on 6 bond lengths in graphene's holes (1.2% off on average; 4 are EXAFS fits of N-doped carbon powders) and on adatoms' sites and magnetism (5 of 6 right, but not Co's site). The search can miss a lower path or minimum. A second one, with other random starts and twice the effort, moved 5 of 58 random cases' barriers by over 0.1 eV: one down by 0.4 eV (53%), and four up by 8 to 14%. Another learned potential led DFT to a barrier over 0.1 eV lower in 2 of 27 (by 4 to 5%), and to such a deeper minimum in 1 of 28 (by 7% of its binding). Cells about twice as large moved 10 barriers by 0.05 eV on average (1.5% of their mean, but 45% of the smallest), and their binding energies by up to 7%, though the cases that depend most on the k-mesh weren't among them. In 4 cases VASP, on the same structures, differed by up to 0.02 eV in the barrier (at most 8%) and up to 0.13 eV in the binding energy (29% of that one)."], "members": [{"member": "graphene", "note": "The finer k-mesh moved r²SCAN+rVV10's binding energy from 0.87 to 1.07 eV, so it probably depends on the cell's size too.", "r²SCAN+rVV10": 1.07, "HSE06+rVV10": 1.14, "rev-vdW-DF2": 1.14, "RPBE": 0.65}, {"member": "hexagonal bilayer SiO₂", "r²SCAN+rVV10": 0.18, "HSE06+rVV10": 0.19, "rev-vdW-DF2": 0.19, "RPBE": -0.1}, {"member": "monolayer 1H-MoSe₂", "r²SCAN+rVV10": 1.36, "HSE06+rVV10": 1.48, "rev-vdW-DF2": 1.26, "RPBE": 0.78}, {"member": "monolayer 1H-MoS₂", "r²SCAN+rVV10": 1.57, "HSE06+rVV10": 1.68, "rev-vdW-DF2": 1.5, "RPBE": 0.99}, {"member": "monolayer 1H-MoTe₂", "note": "In its deepest minimum the guest has taken the site of one Mo, which it has pushed 1.8 Å away. That minimum still counts, as that atom keeps at least half of its bonds.", "r²SCAN+rVV10": 2.01, "HSE06+rVV10": 2.56, "rev-vdW-DF2": 1.57, "RPBE": 1.15}, {"member": "monolayer 1H-NbS₂", "rev-vdW-DF2": 3.83, "r²SCAN+rVV10": 3.76, "RPBE": 3.29}, {"member": "monolayer 1H-TaS₂", "rev-vdW-DF2": 3.43, "r²SCAN+rVV10": 3.4, "RPBE": 2.91}, {"member": "monolayer 1H-WSe₂", "r²SCAN+rVV10": 0.95, "HSE06+rVV10": 1.04, "rev-vdW-DF2": 0.89, "RPBE": 0.38}, {"member": "monolayer 1H-WS₂", "r²SCAN+rVV10": 1.08, "HSE06+rVV10": 1.16, "rev-vdW-DF2": 1.04, "RPBE": 0.51}, {"member": "monolayer 1T-HfSe₂", "note": "On that mesh the guest leaves a band partly filled, which at this coverage costs an energy that a lone atom wouldn't pay.", "r²SCAN+rVV10": 2.27, "HSE06+rVV10": 2.33, "rev-vdW-DF2": 2.38, "RPBE": 1.98}, {"member": "monolayer 1T-HfS₂", "note": "On that mesh the guest leaves a band partly filled, which at this coverage costs an energy that a lone atom wouldn't pay.", "r²SCAN+rVV10": 2.35, "HSE06+rVV10": 2.36, "rev-vdW-DF2": 2.48, "RPBE": 2.05}, {"member": "monolayer 1T-PtSe₂", "note": "In its deepest minimum the guest has taken the site of one Pt, which it has pushed 1.6 Å away. That minimum still counts, as that atom keeps at least half of its bonds. The finer k-mesh moved r²SCAN+rVV10's binding energy from 4.45 to 4.18 eV, so it probably depends on the cell's size too.", "r²SCAN+rVV10": 4.18, "HSE06+rVV10": 4.07, "rev-vdW-DF2": 3.81, "RPBE": 3.52}, {"member": "monolayer 1T-PtS₂", "note": "In its deepest minimum the guest has taken the site of one Pt, which it has pushed 1.5 Å away. That minimum still counts, as that atom keeps at least half of its bonds.", "r²SCAN+rVV10": 4.61, "HSE06+rVV10": 4.46, "rev-vdW-DF2": 4.19, "RPBE": 3.88}, {"member": "monolayer 1T-SnS₂", "note": "In r²SCAN+rVV10 a minimum with an atom of the sheet out of its place lies 1.29 eV deeper.", "r²SCAN+rVV10": 3.62, "HSE06+rVV10": 3.43, "rev-vdW-DF2": 3.67, "RPBE": 3.18}, {"member": "monolayer 1T-TiS₂", "r²SCAN+rVV10": 3.54, "HSE06+rVV10": 3.33, "rev-vdW-DF2": 3.26, "RPBE": 2.95}, {"member": "monolayer 1T-ZrS₂", "note": "On that mesh the guest leaves a band partly filled, which at this coverage costs an energy that a lone atom wouldn't pay.", "r²SCAN+rVV10": 2.58, "HSE06+rVV10": 2.54, "rev-vdW-DF2": 2.67, "RPBE": 2.27}, {"member": "monolayer GaS", "r²SCAN+rVV10": 0.8, "HSE06+rVV10": 0.89, "rev-vdW-DF2": 1.0, "RPBE": 0.59}, {"member": "monolayer GaSe", "note": "The finer k-mesh moved r²SCAN+rVV10's binding energy from 0.94 to 0.79 eV, so it probably depends on the cell's size too.", "r²SCAN+rVV10": 0.79, "HSE06+rVV10": 0.85, "rev-vdW-DF2": 0.98, "RPBE": 0.57}, {"member": "monolayer InSe", "note": "The finer k-mesh moved r²SCAN+rVV10's binding energy from 1.36 to 1.07 eV, so it probably depends on the cell's size too. On that mesh the guest leaves a band partly filled, which at this coverage costs an energy that a lone atom wouldn't pay.", "r²SCAN+rVV10": 1.07, "HSE06+rVV10": 1.14, "rev-vdW-DF2": 1.43, "RPBE": 0.9}, {"member": "monolayer h-BN", "r²SCAN+rVV10": 0.3, "HSE06+rVV10": 0.32, "rev-vdW-DF2": 0.32, "RPBE": -0.04}], "agreement": {"margin": 0.1, "all methods": {"on_each_member's_sign": {"agree": 18, "disagree": 0, "too_close_to_tell": 2}, "on_each_pair's_order": {"agree": 167, "disagree": 6, "too_close_to_tell": 17}}, "rev-vdW-DF2 against r²SCAN+rVV10": {"on_each_member's_sign": {"agree": 20, "disagree": 0}, "on_each_pair's_order": {"agree": 175, "disagree": 3, "too_close_to_tell": 12}, "mean_difference": -0.0225, "mean_absolute_difference_as_percent_of_the_mean_size": 7.5, "mean_absolute_difference_in_changes_between_members_as_percent_of_their_mean_size": 14.9}, "RPBE against r²SCAN+rVV10": {"on_each_member's_sign": {"agree": 18, "disagree": 0, "too_close_to_tell": 2}, "on_each_pair's_order": {"agree": 174, "disagree": 3, "too_close_to_tell": 13}, "mean_difference": -0.454, "mean_absolute_difference_as_percent_of_the_mean_size": 21.9, "mean_absolute_difference_in_changes_between_members_as_percent_of_their_mean_size": 13.8}, "HSE06+rVV10 against r²SCAN+rVV10": {"on_each_member's_sign": {"agree": 18, "disagree": 0}, "on_each_pair's_order": {"agree": 142, "disagree": 2, "too_close_to_tell": 9}, "mean_difference": 0.0356, "mean_absolute_difference_as_percent_of_the_mean_size": 5.9, "mean_absolute_difference_in_changes_between_members_as_percent_of_their_mean_size": 10.8}}}]}